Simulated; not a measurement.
{"formula": "Fe2Rh3Cu", "space_group": "P4/mmm", "property": "electric field gradients and quadrupole couplings", "method": {"name": "r²SCAN", "program": "dft", "known_error": "In our tests on 74 crystals, none a known magnet or with a U, 83 quadrupole couplings lay typically 10% from the measured ones, but small ones can be far off, and in four salts with nearly degenerate d orbitals Fe's Mössbauer splittings were mostly 1.6 to 3 times too large."}, "notes": ["The gradients are for atoms at rest. Vzz is the tensor's principal value of largest size. A coupling is the size of eQVzz/h, for the isotope's tabulated quadrupole moment Q (Stone, IAEA, INDC(NDS)-0833, 2021). A site's number counts its element's sites in the structure's order.", "The gradients are those of the magnetic state, whose order, uneven filling of the orbitals or slight distortion can give a site a gradient or an asymmetry that the structure's symmetry forbids. Where it makes a site's atoms differ, the largest is given. An NQR line leaves out the hyperfine field of that order, which would split it.", "The remaining notes are on the crystal's structure and ground state.", "r²SCAN puts the magnetic metals Cr, Fe and Co too low in energy beside many of their compounds, so one that has been made can seem unstable, most of all where that element is among its competing phases.", "r²SCAN can give a metal moments that are too large, or that the real one lacks, and can choose the wrong order."], "caution": "Some of these results are doubtful; see the notes after them.", "values": {"sites": {"Fe": {"Vzz_1e21_V_per_m2": 1.33, "asymmetry": 0.0}, "Rh1": {"Vzz_1e21_V_per_m2": -0.92, "asymmetry": 0.0}, "Rh2": {"Vzz_1e21_V_per_m2": -2.06, "asymmetry": 0.0}, "Cu": {"Vzz_1e21_V_per_m2": 1.49, "asymmetry": 0.0, "Vzz_axis": "along c (towards a neighbouring Fe)", "isotope": "63Cu", "quadrupole_coupling_size_MHz": 7.9, "highest_NQR_line_MHz": 3.95}}}, "structure": {"cell": {"a": 2.999, "c": 8.793}, "sites": [["Fe", "2g", 0, 0, 0.1734], ["Rh", "1c", 0.5, 0.5, 0], ["Rh", "2h", 0.5, 0.5, 0.3326], ["Cu", "1b", 0, 0, 0.5]], "relaxed_in": "r²SCAN", "starting_structure": "a calculated one from the Alexandria database"}, "ground_state": {"method": "r²SCAN", "program": "dft", "energy_above_hull_meV_per_atom": 8, "magnetic_order": "ferromagnetic"}, "notes_on_the_results": {"notes": ["By Löwdin's projections, Cu's d orbitals hold 9.71 electrons, and dxy + dx²−y² − (dxz + dyz)/2 − dz² is +0.03, with z along the axis of Vzz. These counts move charge from anions to cations, so they compare only between sites with like neighbours, and to about 0.03 electron. A positive imbalance makes Vzz more positive, but uneven p orbitals, which aren't counted, often outweigh it.", "At Fe, Rh1 and Rh2, a coarser mesh of k-points may change the gradient by up to a quarter, or by 0.04 × 10²¹ V/m² where it is small.", "The remaining notes are on the crystal's structure and ground state.", "The crystal's relaxation moved far from the starting structure.", "The ground state leaves out spin–orbit coupling, which is strong on Rh, and can change or remove the moments, and with them the order and any gap."]}, "run_times": {"this_property": ["r²SCAN single point with electric field gradients, 2 runs (6 atoms, spin-polarised): 39 s (2,250 k-points) and 49 s (5,054 k-points) on 16 vCPUs (Intel Xeon).", "r²SCAN single point (6 atoms, 1,152 k-points, spin-polarised): 98 s on 4 vCPUs (Intel Xeon).", "Together these used 30 vCPU-minutes."]}}